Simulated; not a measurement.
{"material": "amorphous SiO₂/largely crystalline HfO₂ with an oxide layer of 50% Ba and 50% Tl", "family": "dipole layers between amorphous silica and largely crystalline hafnia", "design": {"dopant": "Tl", "codopant": "Ba", "share": 50}, "added_cations_1e14_per_cm2": {"Ba": 3.63, "Tl": 3.63}, "method": "Learned potentials made this structure. NEP89 quenched the two films, and PET-MAD relaxed them, and then, with every mass set to 25 u, melted the middle of the stack at 5000 K, held it at 3200 K for 4.5 ps, cooled it to 1400 K in 9 ps and then to 100 K, and relaxed it. r²SCAN at 500 eV (PAW, Γ point, dipole correction) then relaxed it for up to 12 steps, towards 0.12 eV/Å. Atoms tagged 0 stayed where the potentials put them, and those tagged 2 moved as one body. The undoped stacks' and crystalline oxides' values were calculated beforehand in the DFT code, with the same PAW files. A threshold shift is the vacuum step of a blank, which is the same stack with a layer of HfO₂, less this stack's.", "check_against_measurements": "This method missed its check: for six elements, differences between mean shifts were 0.32 V off, where 0.25 was allowed and predicting no change gives 0.44. That supports a large change's direction, and not its size. The other quantities are unchecked. No measured shift was compared for Ba. No measured shift was compared for Tl.", "limits": "There is no silicon channel, gate metal or fixed charge, and the layer was put at the interface by hand. The potentials have no explicit long-range electrostatics. PET-MAD's energies favour large dipoles more than r²SCAN's do, so it probably exaggerates differences between layers. The slab's free faces can set its gap. The melt's height is fixed by an assumed volume for each oxide, which the added thickness mostly repeats.", "note": "This is one small glass. Its step scatters from glass to glass by 0.6 to 1.2 V, depending on the layer, so only the mean of many is a prediction. A state's shares are as the DFT code divides it among the atoms, and another division would give other shares.", "zero_of_the_shifts": "The blank only adds HfO₂ to HfO₂, which should shift nothing, yet its vacuum step lies 0.26 ± 0.05 V from that of the stack with no layer, for an unknown cause. So the zero of these shifts is unsure by about that much, and those from the blank were mostly more negative than the measured ones.", "threshold_shift_of_all_cells_V": {"mean": -1.198, "standard_error": 0.087, "cells": 123, "mean_from_the_stack_with_no_layer": -0.944}, "r2SCAN": {"vacuum_step_hafnia_less_silica_eV": -0.0, "slab_gap_eV": 3.632, "highest_filled_state_shares": {"Si": 0.01, "O": 0.63, "Hf": 0.02, "Tl": 0.32, "Ba": 0.02}, "lowest_empty_state_shares": {"Si": 0.04, "O": 0.35, "Hf": 0.02, "Tl": 0.52, "Ba": 0.08}, "threshold_shift_V": -2.082, "largest_force_left_eV_per_angstrom": 0.482, "dopants": {"Ba": {"effective_coordination_number": 5.43, "oxygen_bond_angstrom": 2.656, "share_of_its_oxygens_on_Si": 0.43, "share_of_its_oxygens_on_Hf": 0.62}, "Tl": {"effective_coordination_number": 3.04, "oxygen_bond_angstrom": 2.575, "share_of_its_oxygens_on_Si": 0.43, "share_of_its_oxygens_on_Hf": 0.57}}, "Si_O_Si_bridges": 45, "oxygens_on_one_Si": 6, "O_O_bonds": 0}, "structure_from_the_learned_potentials": {"cell_angstrom": [10.5, 10.5, 29.0], "elements": "Si Si Si O O Si O Si O O O O O Si O Si O Si O O O Si O O Si O O O O O Si Si Si O Si Si O Si O O O O Si O Si O O O O O Si Si O O O Si Si O O O Si O O Si O O O O O O O O Hf O O O Hf O O O O O O O O O O O Hf Hf O O O O Hf O Hf Hf Hf Hf Hf O O O O Hf O Hf O Hf Hf O O O O Hf O O Hf O Hf Hf Hf O O Hf Hf O Hf Hf O O O O Hf O O O O O O O O O Tl O O Tl O O Ba Ba O Tl O Tl Ba Ba", "tags": "10000010011110101010001000001111110011000001101000111111111011110110100012221221221222211111122111212121121212221121112221122111221221211122122111111111111111", "positions_angstrom": [[4.32, 6.13, 11.658], [4.351, 6.326, 8.698], [2.448, 8.462, 7.849], [2.838, 4.144, 6.009], [7.627, 9.33, 5.151], [5.653, 1.527, 7.598], [5.474, 0.415, 8.722], [7.677, 0.293, 5.846], [6.146, 0.677, 6.279], [3.826, 2.578, 12.249], [7.242, 0.846, 13.908], [3.723, 6.402, 10.18], [4.424, 7.521, 12.511], [7.079, 5.138, 5.952], [10.247, 9.486, 12.415], [1.261, 4.443, 6.259], [1.34, 3.166, 12.676], [0.442, 7.311, 6.2], [4.689, 9.013, 10.442], [1.574, 8.473, 6.466], [0.241, 3.421, 5.458], [9.214, 2.897, 5.774], [7.666, 3.826, 10.451], [8.537, 1.519, 5.115], [8.112, 7.9, 5.781], [5.745, 7.101, 8.54], [7.882, 7.853, 7.402], [10.353, 6.924, 7.651], [10.256, 3.549, 10.206], [7.884, 10.08, 11.482], [0.118, 7.425, 9.226], [9.006, 8.89, 11.626], [7.311, 5.28, 11.087], [0.557, 6.022, 9.954], [7.291, 6.694, 8.391], [4.309, 4.074, 6.688], [4.533, 10.37, 12.699], [7.514, 0.921, 12.354], [3.362, 9.729, 8.197], [4.557, 2.524, 7.0], [8.149, 4.062, 5.39], [8.451, 0.153, 7.264], [8.473, 1.536, 8.132], [9.553, 8.275, 10.14], [4.278, 10.184, 9.435], [7.405, 5.312, 7.543], [1.382, 8.442, 9.086], [3.285, 7.091, 7.763], [7.002, 2.208, 8.202], [9.685, 7.836, 5.347], [3.952, 8.989, 11.93], [8.883, 2.795, 10.592], [7.783, 6.344, 9.912], [3.318, 5.108, 12.43], [8.76, 2.051, 12.043], [8.184, 6.595, 13.67], [4.604, 1.246, 11.769], [8.99, 1.45, 9.647], [6.918, 7.083, 14.604], [4.376, 4.826, 8.122], [2.622, 3.702, 11.931], [5.728, 5.409, 11.355], [2.257, 3.92, 10.306], [0.918, 4.482, 9.524], [0.984, 4.418, 7.879], [3.699, 0.875, 10.418], [2.397, 9.166, 11.867], [9.368, 2.627, 7.372], [8.309, 7.741, 12.501], [7.318, 6.586, 5.217], [1.026, 5.926, 5.621], [5.529, 4.662, 5.762], [1.437, 9.843, 19.712], [3.916, 6.374, 22.062], [6.404, 1.128, 23.822], [3.917, 9.873, 22.064], [6.782, 2.839, 19.648], [6.446, 6.374, 21.865], [1.199, 6.37, 21.886], [5.235, 4.591, 20.204], [6.403, 4.625, 23.819], [3.604, 1.12, 23.882], [5.316, 1.12, 20.163], [8.844, 8.122, 23.885], [1.158, 4.62, 23.842], [6.404, 8.13, 23.815], [9.173, 2.867, 22.07], [7.794, 4.651, 19.652], [6.665, 9.888, 19.772], [4.068, 8.14, 18.509], [5.303, 8.156, 20.202], [0.504, 4.619, 20.101], [5.428, 6.361, 18.362], [6.446, 9.881, 21.861], [2.455, 6.371, 23.465], [0.018, 9.848, 18.217], [1.255, 6.51, 19.706], [6.248, 6.268, 16.381], [10.291, 1.119, 22.365], [9.225, 1.031, 18.598], [7.696, 9.872, 23.45], [2.541, 8.137, 19.965], [1.2, 9.872, 21.884], [2.83, 3.163, 18.531], [5.361, 2.817, 18.177], [2.455, 2.87, 23.465], [7.945, 5.312, 12.578], [10.288, 4.619, 22.368], [4.128, 1.058, 16.41], [7.696, 6.372, 23.452], [2.455, 9.871, 23.466], [9.173, 9.87, 22.068], [10.492, 8.165, 20.245], [4.569, 4.936, 16.39], [6.448, 2.87, 21.862], [1.258, 2.72, 19.69], [2.848, 6.117, 18.492], [7.858, 1.072, 20.117], [7.696, 2.868, 23.451], [3.604, 8.121, 23.881], [5.035, 4.624, 22.346], [4.232, 4.581, 18.376], [6.802, 6.356, 19.796], [1.2, 2.865, 21.883], [3.919, 2.872, 22.066], [9.222, 8.223, 18.523], [4.043, 1.121, 18.429], [7.941, 2.424, 17.976], [5.034, 8.125, 22.344], [5.036, 1.123, 22.345], [2.795, 9.781, 18.099], [1.159, 8.123, 23.842], [8.842, 4.618, 23.883], [0.1, 6.794, 18.106], [10.289, 8.121, 22.367], [7.789, 6.943, 17.684], [0.009, 1.06, 20.262], [2.532, 1.056, 19.872], [1.16, 1.123, 23.842], [8.846, 1.118, 23.884], [0.158, 2.398, 18.078], [9.174, 6.371, 22.073], [3.602, 4.623, 23.88], [7.866, 8.121, 20.032], [1.013, 7.46, 13.115], [5.304, 9.871, 18.28], [6.173, 1.552, 11.58], [2.175, 10.313, 15.778], [7.985, 9.891, 18.059], [4.542, 7.837, 16.487], [6.171, 9.712, 15.715], [9.341, 4.622, 17.374], [9.495, 6.206, 14.478], [9.926, 3.675, 14.095], [7.225, 4.67, 16.023], [2.61, 6.34, 15.808], [5.794, 2.81, 15.413], [1.018, 0.718, 11.291]]}, "structure_after_r2SCAN": {"cell_angstrom": [10.5, 10.5, 29.0], "elements": "Si Si Si O O Si O Si O O O O O Si O Si O Si O O O Si O O Si O O O O O Si Si Si O Si Si O Si O O O O Si O Si O O O O O Si Si O O O Si Si O O O Si O O Si O O O O O O O O Hf O O O Hf O O O O O O O O O O O Hf Hf O O O O Hf O Hf Hf Hf Hf Hf O O O O Hf O Hf O Hf Hf O O O O Hf O O Hf O Hf Hf Hf O O Hf Hf O Hf Hf O O O O Hf O O O O O O O O O Tl O O Tl O O Ba Ba O Tl O Tl Ba Ba", "tags": "10000010011110101010001000001111110011000001101000111111111011110110100012221221221222211111122111212121121212221121112221122111221221211122122111111111111111", "positions_angstrom": [[4.385, 6.078, 11.659], [4.351, 6.326, 8.698], [2.448, 8.462, 7.849], [2.838, 4.144, 6.009], [7.627, 9.33, 5.151], [5.653, 1.527, 7.598], [5.484, 0.391, 8.7], [7.677, 0.293, 5.846], [6.146, 0.677, 6.279], [4.145, 2.638, 12.098], [7.465, 0.48, 13.732], [3.775, 6.386, 10.193], [4.539, 7.477, 12.51], [7.079, 5.138, 5.952], [10.267, 9.258, 12.531], [1.261, 4.443, 6.259], [1.594, 2.834, 12.516], [0.442, 7.311, 6.2], [4.724, 8.98, 10.419], [1.574, 8.473, 6.466], [0.241, 3.421, 5.458], [9.214, 2.897, 5.774], [7.693, 3.746, 10.366], [8.537, 1.519, 5.115], [8.112, 7.9, 5.781], [5.745, 7.101, 8.54], [7.882, 7.853, 7.402], [10.353, 6.924, 7.651], [10.317, 3.563, 10.229], [8.114, 10.028, 11.236], [0.189, 7.362, 9.227], [9.09, 8.764, 11.591], [7.37, 5.2, 11.015], [0.667, 5.986, 9.94], [7.291, 6.694, 8.391], [4.309, 4.074, 6.688], [4.531, 10.311, 12.668], [7.671, 0.76, 12.205], [3.362, 9.729, 8.197], [4.557, 2.524, 7.0], [8.149, 4.062, 5.39], [8.451, 0.153, 7.264], [8.473, 1.536, 8.132], [9.626, 8.182, 10.122], [4.297, 10.16, 9.429], [7.405, 5.312, 7.543], [1.41, 8.432, 9.088], [3.285, 7.091, 7.763], [7.002, 2.208, 8.202], [9.685, 7.836, 5.347], [3.971, 8.914, 11.907], [8.955, 2.776, 10.583], [7.818, 6.297, 9.873], [3.36, 5.044, 12.379], [8.833, 1.993, 12.006], [8.482, 6.484, 13.409], [4.716, 1.176, 11.735], [9.076, 1.454, 9.604], [7.382, 6.718, 14.586], [4.376, 4.826, 8.122], [2.802, 3.587, 11.822], [5.807, 5.369, 11.37], [2.36, 3.869, 10.22], [0.995, 4.449, 9.526], [0.984, 4.418, 7.879], [3.715, 0.826, 10.423], [2.412, 8.978, 11.85], [9.368, 2.627, 7.372], [8.136, 7.687, 12.333], [7.318, 6.586, 5.217], [1.026, 5.926, 5.621], [5.529, 4.662, 5.762], [2.17, 9.192, 19.558], [4.68, 5.713, 21.914], [7.167, 0.467, 23.673], [4.68, 9.212, 21.915], [7.513, 2.193, 19.566], [7.209, 5.713, 21.716], [1.962, 5.709, 21.737], [5.987, 3.948, 20.061], [7.166, 3.964, 23.67], [4.367, 0.459, 23.734], [6.06, 0.429, 20.018], [9.607, 7.461, 23.736], [1.921, 3.96, 23.693], [7.167, 7.469, 23.666], [9.936, 2.206, 21.922], [8.522, 3.996, 19.52], [7.381, 9.224, 19.606], [4.758, 7.506, 18.362], [6.041, 7.523, 20.034], [1.22, 3.958, 19.923], [6.14, 5.736, 18.246], [7.209, 9.22, 21.712], [3.218, 5.71, 23.316], [0.744, 9.208, 18.06], [1.99, 5.853, 19.55], [6.987, 5.677, 16.308], [11.054, 0.458, 22.216], [9.939, 0.364, 18.462], [8.46, 9.211, 23.301], [3.276, 7.479, 19.801], [1.963, 9.211, 21.736], [3.556, 2.523, 18.403], [6.096, 2.162, 18.129], [3.218, 2.208, 23.316], [8.15, 5.176, 12.423], [11.051, 3.958, 22.219], [4.728, 0.606, 16.312], [8.459, 5.711, 23.303], [3.218, 9.21, 23.317], [9.936, 9.209, 21.92], [11.242, 7.512, 20.088], [5.43, 4.245, 16.292], [7.211, 2.209, 21.714], [2.0, 2.062, 19.561], [3.562, 5.432, 18.343], [8.593, 0.431, 19.978], [8.459, 2.207, 23.302], [4.367, 7.46, 23.733], [5.798, 3.962, 22.197], [4.971, 3.934, 18.25], [7.54, 5.729, 19.665], [1.964, 2.204, 21.734], [4.682, 2.211, 21.918], [9.952, 7.584, 18.403], [4.755, 0.459, 18.318], [8.669, 1.786, 17.814], [5.797, 7.464, 22.195], [5.799, 0.462, 22.196], [3.502, 9.164, 17.947], [1.923, 7.462, 23.694], [9.605, 3.957, 23.734], [0.849, 6.166, 17.941], [11.052, 7.46, 22.218], [8.518, 6.27, 17.634], [0.744, 0.412, 20.1], [3.263, 0.411, 19.751], [1.923, 0.462, 23.693], [9.609, 0.457, 23.735], [0.941, 1.692, 17.897], [9.937, 5.71, 21.924], [4.366, 3.962, 23.731], [8.613, 7.484, 19.926], [1.22, 8.034, 14.009], [6.024, 9.212, 18.06], [6.296, 1.332, 11.471], [2.355, 10.848, 15.955], [8.711, 9.241, 17.951], [5.132, 7.096, 16.341], [6.124, 9.126, 15.203], [10.089, 3.967, 17.419], [10.001, 6.31, 13.868], [10.348, 3.808, 14.022], [8.133, 4.23, 15.785], [3.342, 5.593, 15.599], [6.833, 2.178, 15.579], [1.011, 0.558, 11.315]]}, "run_times": ["melt and quench of 2 cells with the learned potential PET-MAD, 64 runs (158 atoms): 1,939 to 5,186 s each on 4 vCPUs (AMD EPYC, Intel Xeon).", "r²SCAN relaxation, 123 runs (158 atoms): 122 to 1,612 s each on 16 vCPUs (AMD EPYC, Intel Xeon).", "HSE06 single point, 4 runs (158 atoms): 371 to 1,193 s each on 16 vCPUs (AMD EPYC, Intel Xeon)."]}